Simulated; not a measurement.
{"formula": "CrMnNi2", "space_group": "I-4m2", "property": "electric field gradients and quadrupole couplings", "method": {"name": "r²SCAN", "program": "our DFT code", "known_error": "In our tests on 74 crystals, none a known magnet or with a U, 83 quadrupole couplings lay typically 10% from the measured ones, but small ones can be far off, and in four salts with nearly degenerate d orbitals Fe's Mössbauer splittings were mostly 1.6 to 3 times too large."}, "notes": ["The gradients are for atoms at rest. Vzz is the tensor's principal value of largest size. A coupling is the size of eQVzz/h, for the isotope's tabulated quadrupole moment Q (Stone, IAEA, INDC(NDS)-0833, 2021). A site's number counts its element's sites in the structure's order.", "The gradients are those of the magnetic state, whose order, uneven filling of the orbitals or slight distortion can give a site a gradient or an asymmetry that the structure's symmetry forbids. Where it makes a site's atoms differ, the largest is given. An NQR line leaves out the hyperfine field of that order, which would split it.", "The remaining notes are on the crystal's structure and ground state.", "r²SCAN puts the magnetic metals Cr, Fe and Co too low in energy beside many of their compounds, so one that has been made can seem unstable, most of all where that element is among its competing phases.", "r²SCAN can give a metal moments that are too large, or that the real one lacks, and can choose the wrong order."], "caution": "Some of these results are doubtful; see the notes after them.", "structure": {"cell": {"a": 3.621, "c": 7.265}, "sites": [["Cr", "2a", 0, 0, 0], ["Mn", "2c", 0, 0.5, 0.25], ["Ni", "2b", 0, 0, 0.5], ["Ni", "2d", 0, 0.5, 0.75]], "relaxed_in": "r²SCAN", "starting_structure": "a calculated one from the Alexandria database"}, "values": {"sites": {"Cr": {"Vzz_1e21_V_per_m2": 0.49, "asymmetry": 0.0, "isotope": "53Cr", "quadrupole_coupling_size_MHz": 1.77, "highest_NQR_line_MHz": 0.883}, "Mn": {"Vzz_1e21_V_per_m2": 0.7, "asymmetry": 0.0, "Vzz_axis": "along c", "isotope": "55Mn", "quadrupole_coupling_size_MHz": 5.61, "highest_NQR_line_MHz": 1.68}, "Ni1": {"Vzz_1e21_V_per_m2": -2.39, "asymmetry": 0.0, "isotope": "61Ni", "quadrupole_coupling_size_MHz": 9.36, "highest_NQR_line_MHz": 4.68}, "Ni2": {"Vzz_1e21_V_per_m2": 0.05, "asymmetry": 0.0, "isotope": "61Ni", "quadrupole_coupling_size_MHz": 0.177, "highest_NQR_line_MHz": 0.088}}}, "ground_state": {"method": "r²SCAN", "program": "our DFT code", "energy_above_hull_meV_per_atom": 105, "magnetic_order": "ferrimagnetic"}, "notes_on_the_results": {"notes": ["By Löwdin's projections, Mn's d orbitals hold 5.69 electrons, and dxy + dx²−y² − (dxz + dyz)/2 − dz² is −0.07, with z along the axis of Vzz. These counts move charge from anions to cations, so they compare only between sites with like neighbours, and to about 0.03 electron. A positive imbalance makes Vzz more positive, but uneven p orbitals, which aren't counted, often outweigh it.", "The gradient at Ni1 and Ni2 is less sure than the known error says. In our repeats of gradients over 0.3 × 10²¹ V/m² that passed our other checks, our DFT code's and VASP's sizes differed by over a quarter at 17 of 48 sites of Ni and 12 of 44 of Ir, against 4% of all others.", "At Cr, Ni1 and Ni2, a coarser mesh of k-points may change the gradient by up to a quarter, or by 0.04 × 10²¹ V/m² where it is small."]}, "run_times": {"this_property": ["Our DFT code, r²SCAN single point with electric field gradients, 2 runs (4 atoms, spin-polarised): 78 s (21,296 k-points) and 92 s (8,192 k-points) on 16 vCPUs.", "Our DFT code, r²SCAN single point (4 atoms, 4,500 k-points, spin-polarised): 3.7 min on 4 vCPUs (Intel Xeon).", "Together these used 60 vCPU-minutes."]}}